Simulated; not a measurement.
{"material": "amorphous Si₇₄Al₁₈Y₈ oxide", "family": "silicate glasses and oxynitrides", "design": {"base": "Si", "second": "Y", "second_percent": 8, "third": "Al", "third_percent": 18, "fourth": null, "fourth_percent": 0, "nitrogen": 0}, "nominal_atomic_percent": {"Al": 6.27, "O": 65.16, "Si": 25.78, "Y": 2.79}, "method": "One cell of this glass, which learned potentials quenched from the melt and DFT then relaxed. One cell's values scatter about the glass's. Springs kept the hot anions from pairing. So fast a quench leaves more disorder than a real glass has, and the composition may really crystallise or unmix. VASP then calculated the cells in r²SCAN+rVV10 at one k-point, without spin. A cell counts as relaxed if no force is over 0.15 eV/Å. A learned potential proposes how the ions follow a strain or a field, and directions in which it slides are pinned. That can leave one cell's modulus a fifth too high. The moduli are Voigt's averages, an upper bound. Neighbours are counted within 1.32 times the cation's usual distance to its three nearest anions, and their means are over the cations. The mean bond length averages each kind of bond's median. The formation energy is from the elements' crystals and molecules, whose runs had their own cutoff and k-meshes, with no correction. The electrons' responses are plain r²SCAN's. The spectrum is of independent electrons on a finer mesh, with the empty bands raised by HSE06's shift. Tauc's line is fitted where α is 30,000 to 200,000 per cm, and no gap is given where it ends well below the cells' lowest transitions. The index is at 633 nm, from ε∞ in a finite field, with that spectrum's dispersion.", "check_against_measurements": {"summary": "Against measurements on dense films and bulk glasses of oxides and oxynitrides, this method's mean error, and its root-mean-square error in a change, were: density 1% low and 5% (45 cases); Young's modulus 18% low and 21% (29 cases); index 1% high and 3% (34 cases); dielectric constant κ 3% low and 37% (76 cases); Tauc gap 13% low and 23% (31 cases, and 1 with no value). Over amorphous materials of all sorts, they were 1% high and 2% for 50 bond lengths, and 1% high and 13% for 53 coordination numbers. No formation energy or thermal conductivity was compared.", "properties": {"density": {"bar": "met", "least_change_taken_as_resolved": "12%"}, "Young's modulus": {"bar": "missed, with an error in a change of 21% (23% among films), against a bar of 11% and 64% for predicting no change", "least_change_taken_as_resolved": "26%"}, "refractive index": {"bar": "missed, with an error in a change of 4.1% among films, against a bar of 3.5% and 19% for predicting no change", "least_change_taken_as_resolved": "7%"}, "dielectric constant κ": {"bar": "missed, with an error in a change of 37% (45% among films), against a bar of 15% and 90% for predicting no change", "least_change_taken_as_resolved": "57%"}, "Tauc gap": {"bar": "missed, with an error in a change of 23%, against a bar of 9% and 39% for predicting no change", "least_change_taken_as_resolved": "26%"}, "mean bond length": {"bar": "missed, with an error in a change of 2.7% among films, against a bar of 2% and 22% for predicting no change", "least_change_taken_as_resolved": "4%"}, "mean coordination number": {"bar": "missed, with an error in a change of 13% (15% among films), against a bar of 10% and 69% for predicting no change", "least_change_taken_as_resolved": "17%"}}}, "atoms_in_the_cell": {"Al": 6, "O": 64, "Si": 26, "Y": 2}, "density_g_per_cm3": 2.586, "youngs_modulus_gpa": 82.381, "mean_coordination": 4.176, "mean_bond_length_angstrom": 1.716, "formation_energy_ev_per_atom": -3.05, "static_dielectric_constant": 4.853, "refractive_index": 1.536, "tauc_gap_ev": 6.34, "bulk_modulus_gpa": 44.768, "shear_modulus_gpa": 34.518, "electronic_dielectric_constant": 2.333, "hse06_gap_between_levels_at_gamma_ev": 5.865, "failures": [], "structure_from_the_learned_potential": {"cubic_cell_side_angstrom": 11.079, "positions_angstrom": {"Al": [[10.44, 7.565, 7.619], [4.625, 0.937, 5.481], [6.418, 5.111, 2.075], [3.883, 8.893, 4.174], [8.976, 5.673, 2.689], [5.965, 1.039, 10.991]], "O": [[1.224, 6.707, 1.908], [8.745, 1.803, 5.398], [2.953, 5.285, 0.558], [3.684, 0.824, 6.969], [6.553, 8.243, 8.22], [8.159, 10.214, 1.845], [0.209, 0.54, 2.609], [6.139, 1.563, 5.992], [0.096, 8.472, 6.374], [4.308, 9.985, 5.581], [7.258, 6.091, 3.339], [7.192, 0.006, 4.242], [9.756, 7.164, 2.34], [4.677, 3.89, 7.657], [8.428, 8.539, 10.851], [5.241, 1.668, 9.539], [9.053, 4.48, 9.31], [2.858, 5.187, 8.912], [3.251, 5.366, 6.047], [7.187, 5.756, 8.014], [9.933, 4.656, 3.63], [8.124, 4.637, 1.463], [6.111, 8.679, 1.185], [6.994, 3.215, 8.569], [10.945, 8.68, 0.628], [3.604, 7.649, 1.44], [2.636, 3.019, 10.479], [8.748, 7.808, 7.231], [3.575, 10.069, 2.92], [1.141, 5.396, 4.616], [2.115, 9.78, 7.251], [2.621, 1.298, 1.909], [9.633, 10.321, 4.006], [6.23, 3.413, 2.379], [0.58, 8.99, 3.063], [4.807, 7.793, 10.19], [10.908, 5.996, 8.157], [1.005, 3.11, 3.151], [10.157, 6.413, 10.639], [5.248, 7.857, 3.775], [8.892, 2.228, 2.355], [2.718, 7.676, 4.737], [7.794, 8.523, 3.896], [7.874, 10.839, 6.841], [4.293, 1.314, 3.861], [0.363, 4.145, 10.086], [10.837, 10.847, 7.498], [6.984, 10.609, 10.576], [6.71, 6.988, 5.762], [4.521, 6.76, 7.77], [0.817, 1.567, 9.285], [9.564, 0.42, 9.673], [4.942, 4.166, 10.166], [3.278, 5.628, 3.219], [10.277, 8.581, 9.113], [5.053, 0.591, 1.309], [4.372, 9.5, 8.249], [9.958, 2.205, 7.714], [5.636, 6.125, 0.993], [0.432, 2.138, 0.709], [10.973, 3.236, 5.527], [8.692, 4.131, 6.668], [7.416, 2.039, 0.388], [0.899, 10.679, 5.077]], "Si": [[8.143, 10.026, 3.533], [0.706, 9.93, 6.523], [5.033, 7.562, 0.694], [5.424, 3.147, 8.941], [10.439, 5.262, 9.504], [7.302, 7.141, 7.23], [3.959, 0.507, 2.509], [3.355, 4.474, 10.312], [7.651, 3.004, 1.713], [0.095, 7.844, 2.041], [10.587, 0.984, 8.535], [2.783, 6.292, 1.811], [9.602, 2.839, 6.268], [0.233, 4.122, 4.206], [1.075, 2.731, 10.364], [2.621, 6.075, 4.699], [4.957, 8.055, 8.622], [3.613, 10.308, 7.058], [0.122, 10.385, 3.703], [7.492, 0.803, 5.674], [3.814, 5.283, 7.564], [1.165, 1.832, 2.194], [6.684, 7.402, 4.205], [7.349, 9.468, 0.592], [7.993, 4.364, 8.111], [9.988, 8.015, 10.593]], "Y": [[8.313, 9.862, 8.57], [9.429, 0.894, 0.84]]}}, "structure_relaxed_by_dft": {"cubic_cell_side_angstrom": 11.037, "positions_angstrom": {"Al": [[10.412, 7.525, 7.564], [4.583, 0.946, 5.471], [6.375, 5.071, 2.082], [3.858, 8.882, 4.17], [8.924, 5.664, 2.666], [5.952, 1.018, 10.94]], "O": [[1.199, 6.667, 1.9], [8.702, 1.808, 5.365], [2.943, 5.255, 0.565], [3.64, 0.855, 6.96], [6.529, 8.221, 8.191], [8.154, 10.156, 1.834], [0.224, 0.542, 2.596], [6.101, 1.569, 5.972], [0.091, 8.436, 6.312], [4.282, 9.981, 5.573], [7.217, 6.069, 3.327], [7.153, 0.019, 4.197], [9.694, 7.161, 2.321], [4.666, 3.874, 7.621], [8.406, 8.492, 10.791], [5.206, 1.631, 9.493], [9.027, 4.445, 9.291], [2.854, 5.165, 8.892], [3.229, 5.351, 6.03], [7.144, 5.725, 8.021], [9.88, 4.649, 3.609], [8.081, 4.613, 1.453], [6.105, 8.631, 1.201], [6.978, 3.162, 8.521], [10.91, 8.67, 0.622], [3.571, 7.635, 1.443], [2.654, 2.983, 10.44], [8.718, 7.756, 7.2], [3.551, 10.05, 2.918], [1.121, 5.396, 4.599], [2.098, 9.738, 7.246], [2.626, 1.316, 1.877], [9.606, 10.288, 4.007], [6.204, 3.373, 2.388], [0.59, 8.956, 3.059], [4.788, 7.774, 10.166], [10.878, 5.959, 8.109], [1.007, 3.119, 3.124], [10.143, 6.382, 10.603], [5.218, 7.848, 3.771], [8.867, 2.197, 2.345], [2.695, 7.67, 4.733], [7.771, 8.49, 3.913], [7.841, 10.783, 6.785], [4.251, 1.343, 3.856], [0.388, 4.122, 10.043], [10.773, 10.799, 7.455], [6.96, 10.551, 10.525], [6.661, 6.942, 5.753], [4.49, 6.753, 7.741], [0.834, 1.547, 9.226], [9.529, 0.412, 9.634], [4.951, 4.136, 10.131], [3.27, 5.614, 3.219], [10.265, 8.543, 9.058], [5.06, 0.584, 1.315], [4.355, 9.49, 8.242], [9.91, 2.205, 7.685], [5.59, 6.086, 1.004], [0.433, 2.125, 0.693], [10.938, 3.222, 5.5], [8.661, 4.14, 6.639], [7.39, 2.023, 0.373], [0.922, 10.66, 5.06]], "Si": [[8.121, 9.987, 3.522], [0.701, 9.89, 6.492], [5.006, 7.533, 0.709], [5.408, 3.11, 8.896], [10.416, 5.232, 9.463], [7.268, 7.098, 7.217], [3.951, 0.526, 2.5], [3.363, 4.444, 10.284], [7.623, 2.976, 1.707], [0.088, 7.822, 2.033], [10.545, 0.98, 8.493], [2.762, 6.268, 1.81], [9.561, 2.841, 6.237], [0.225, 4.118, 4.182], [1.091, 2.706, 10.312], [2.601, 6.067, 4.69], [4.937, 8.041, 8.601], [3.587, 10.296, 7.059], [0.135, 10.355, 3.692], [7.449, 0.806, 5.637], [3.8, 5.267, 7.54], [1.169, 1.837, 2.175], [6.649, 7.373, 4.199], [7.333, 9.417, 0.586], [7.964, 4.336, 8.092], [9.972, 7.983, 10.539]], "Y": [[8.291, 9.82, 8.522], [9.415, 0.879, 0.823]]}}, "run_times": ["melt and quench on the learned potential PET-MAD-S 1.6 (with VASP's single points, to correct its pressure), 6 runs (98 to 103 atoms): 6,265 to 9,932 s each on 4 vCPUs (AMD EPYC).", "r²SCAN+rVV10 relaxation in VASP, 6 runs (98 to 103 atoms): 278 to 774 s each on 16 vCPUs (AMD EPYC, Intel Xeon).", "r²SCAN response to a field in VASP, 4 runs (98 to 103 atoms): 1,264 to 2,246 s each on 16 vCPUs (AMD EPYC).", "r²SCAN+rVV10 force constants in VASP, 4 runs (98 to 103 atoms): 539 to 786 s each on 16 vCPUs (AMD EPYC).", "r²SCAN+rVV10 elastic constants in VASP, 6 runs (98 to 103 atoms): 740 to 5,887 s each on 16 vCPUs (AMD EPYC, Intel Xeon).", "HSE06 levels in VASP, 4 runs (98 to 103 atoms): 130 to 358 s each on 16 vCPUs (AMD EPYC, Intel Xeon).", "r²SCAN optical spectrum in VASP, 4 runs (98 to 103 atoms): 445 to 711 s each on 16 vCPUs (AMD EPYC, Intel Xeon).", "r²SCAN response to a field in VASP (again, by damped steps, as the Born charges had missed their sum rule), 2 runs (98 to 103 atoms): 1,282 to 2,387 s each on 16 vCPUs (AMD EPYC, Intel Xeon)."]}